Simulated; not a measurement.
{"formula": "AgCuBr4", "space_group": "C2/c", "property": "magnetic ground state among collinear orders", "method": {"name": "r²SCAN+rVV10", "program": "dft", "known_error": "On insulators without a U in our tests, it told rightly whether a magnet has a net moment or is an antiferromagnet in 124 of 135, missed measured ordered moments by 0.4 μB on average, and gave an order to 9 of 22 that really have none. Its competing phases and elements may have used any of our builds. Put on one zero, their energies agreed within 0.13 meV per atom in nine of ten, but about one magnetic run in fifty ended in another state."}, "notes": ["The moments are spins alone, and a site's is that within a sphere whose radius is about 0.4 of its atom's shortest bond.", "A label such as Br1 counts that element's sites, in the structure's order.", "r²SCAN binds monovalent Cu in halides too weakly against divalent Cu and the metal, by 0.3 to 0.5 eV for each Cu atom in our tests against measurement. So it makes the real CuCl, CuBr and CuI unstable, and halides with less Cu too stable.", "Without a U, the gap in r²SCAN+rVV10 of a compound with moments on an open d shell can be several times too narrow."], "caution": "Some of these results are doubtful; see the notes after them.", "structure": {"cell": {"a": 7.215, "b": 14.177, "c": 7.289, "beta": 119.95}, "sites": [["Ag", "4e", 0, 0.1809, 0.25], ["Cu", "4e", 0, 0.6837, 0.25], ["Br", "8f", 0.2368, 0.1936, 0.753], ["Br", "8f", 0.2301, 0.438, 0.7488]], "relaxed_in": "r²SCAN+rVV10", "starting_structure": "a calculated one from the Alexandria database"}, "values": {"magnetic_order": "antiferromagnetic", "kind_of_order_is_decided_in_this_method": true, "net_moment_μB_per_formula_unit": 0.0, "site_moments_μB": {"Ag": [0.19, -0.19], "Cu": [0.48, -0.48], "Br1": [0.14, -0.14, 0.01, -0.01], "Br2": [0.16, -0.16, 0.01, -0.01]}, "list_of_orders": [{"order": "the ground state's order (spins opposed in half of the Ag–Cu pairs at 3.61 Å, none of the Cu–Cu pairs at 4.09 Å, half of the Ag–Cu pairs at 4.12 Å, none at 6.28 Å and half at 6.32 Å)", "energy_meV_per_magnetic_atom": -19.8}, {"order": "spins opposed in half of the Ag–Cu pairs at 3.61 Å, half of the Cu–Cu pairs at 4.09 Å, all of the Ag–Cu pairs at 4.12 Å, half at 6.28 Å and half at 6.32 Å", "energy_meV_per_magnetic_atom": -19.7}, {"order": "spins opposed in half of the Ag–Cu pairs at 3.61 Å, half of the Cu–Cu pairs at 4.09 Å, none of the Ag–Cu pairs at 4.12 Å, half at 6.28 Å and half at 6.32 Å", "energy_meV_per_magnetic_atom": -19.2}, {"order": "parallel spins (no moment on Ag)", "energy_meV_per_magnetic_atom": 0}]}, "ground_state": {"method": "r²SCAN+rVV10", "program": "dft", "energy_above_hull_meV_per_atom": 11}, "notes_on_the_results": {"notes": ["By their coarse meshes of k-points, the list's energies can be several meV off.", "Spins are parallel out to 4.09 Å, and opposed in half of the Cu–Cu pairs at 6.36 Å and in all at 6.55 Å. The pairs that Br bridges at over 140° are Ag–Br–Cu at 6.32 Å (173°), half opposed.", "This is the lowest state found from 28 collinear starts. The list's distances and energies, per Cu, are from rougher runs with fewer k-points, on the structure relaxed from parallel spins. With the two compared states relaxed and with the full k-points, this state lies 22 meV per Cu below parallel spins. The list leaves out further states, from −19.0 up.", "By our own fit to the orders' energies, the couplings compete. So a non-collinear order, which this search leaves out, may be lower.", "In its magnetic order, a distortion strains the crystal by up to 0.8% and shifts atoms by up to 0.03 Å, which is averaged out in the structure that is given."]}}